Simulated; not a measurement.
{"formula": "TlSn5Br12", "space_group": "C2/m", "property": "Bader charges", "method": {"name": "r²SCAN+rVV10, with Bader's analysis of the density", "program": "our DFT code", "known_error": "In our tests on over 100 crystals, our DFT code's and VASP's mean charges of an element differed by 0.01 e in the median, and by about 0.3 e at most, in perchlorates, where our DFT code's match a calculation with all the electrons."}, "notes": ["Sites are numbered by element in the order of the structure's list, and are given only where an element's atoms differ by 0.05 e or more.", "A Bader charge is not an oxidation state: in a salt it's usually smaller, and in an alloy it also counts how the atoms share the space.", "Our own script averages the atoms' charges, and gives any maximum of the density on a bond between two like atoms of a non-metal or metalloid to those atoms.", "Electrons between the atoms, as in an electride, count as an atom's unless the density has a maximum there.", "The values leave out spin–orbit coupling.", "The remaining notes are on the crystal's structure and ground state.", "Without a U, r²SCAN+rVV10 can turn an insulating oxide or halide with moments into a metal.", "r²SCAN+rVV10 can give a metal moments that are too large, or that the real one lacks, and can choose the wrong order."], "caution": "The crystal's structure or ground state is in some doubt; see the notes after the results.", "values": {"mean_charges_e": {"Tl": 0.68, "Sn": 1.23, "Br": -0.57}, "charges_of_unlike_sites_e": {"Sn1": 1.19, "Sn2": 1.29, "Sn3": 1.19, "Br1": -0.6, "Br2": -0.55, "Br3": -0.59, "Br4": -0.55}, "mean_basin_volumes_Å3": {"Tl": 32.3, "Sn": 22.9, "Br": 38.3}}, "structure": {"cell": {"a": 7.566, "b": 13.084, "c": 12.626, "beta": 101.56}, "sites": [["Tl", "2a", 0, 0, 0], ["Sn", "2d", 0, 0.5, 0.5], ["Sn", "4g", 0, 0.3338, 0], ["Sn", "4h", 0, 0.1654, 0.5], ["Br", "4i", 0.1241, 0, 0.3642], ["Br", "4i", 0.3298, 0, 0.8663], ["Br", "8j", 0.1223, 0.3321, 0.3703], ["Br", "8j", 0.232, 0.1882, 0.1323]], "relaxed_in": "r²SCAN+rVV10", "starting_structure": "a calculated one from the Alexandria database"}, "ground_state": {"method": "r²SCAN+rVV10", "program": "our DFT code", "energy_above_hull_meV_per_atom": 92, "magnetic_order": "ferromagnetic", "kind_of_order_is_decided_in_this_method": false}, "notes_on_the_results": {"notes": ["The remaining notes are on the crystal's structure and ground state.", "The magnetic order is undecided, since the lowest states are too close to rank with confidence.", "The ground state's Fermi level lies about 0.2 eV below a gap of about 1.6 eV, with 1 hole between them for every 18 atoms."]}, "run_times": {"this_property": ["Our DFT code, r²SCAN+rVV10 single point with Bader charges (18 atoms, 168 k-points, spin-polarised): 1.9 min on 16 vCPUs (Intel Xeon)."]}}